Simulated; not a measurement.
{"formula": "Ni(OH)Cl", "space_group": "R3m", "property": "magnetic ground state among collinear orders", "method": {"name": "r²SCAN+U+rVV10 (U = 2.4 eV on Ni)", "program": "dft", "known_error": "On oxides and halides with a U in our tests, it told rightly whether a magnet has a net moment or is an antiferromagnet in 158 of 184, missed measured ordered moments by 0.3 μB on average, and gave an order to 10 of 11 that really have none. Its competing phases and elements may have used any of our builds. Put on one zero, their energies agreed within 0.13 meV per atom in nine of ten, but about one magnetic run in fifty ended in another state."}, "notes": ["The moments are spins alone, and a site's is that within a sphere whose radius is about 0.4 of its atom's shortest bond.", "In our tests on oxides of divalent Mn or Ni, the gap in r²SCAN with a U was mostly too narrow, by up to 1.8 eV."], "caution": "Some of these results are doubtful; see the notes after them.", "structure": {"cell": {"a": 3.277, "c": 15.614}, "sites": [["Ni", "3a", 0, 0, 0], ["O", "3a", 0, 0, 0.2779], ["H", "3a", 0, 0, 0.2159], ["Cl", "3a", 0, 0, 0.7625]], "relaxed_in": "r²SCAN+U+rVV10 (U = 2.4 eV on Ni)", "starting_structure": "a calculated one from the Alexandria database"}, "values": {"magnetic_order": "antiferromagnetic", "kind_of_order_is_decided_in_this_method": true, "net_moment_μB_per_formula_unit": 0.0, "site_moments_μB": {"Ni": [1.68, -1.68], "O": [0.05, -0.05], "Cl": [0.12, -0.12]}, "list_of_orders": [{"order": "the ground state's order (spins opposed in none of the Ni–Ni pairs at 3.28 Å, all at 5.54 Å and none at 5.68 Å)", "energy_meV_per_magnetic_atom": -0.8}, {"order": "spins opposed in 1/3 of the Ni–Ni pairs at 3.28 Å, 1/6 at 5.54 Å and 2/3 at 5.68 Å", "energy_meV_per_magnetic_atom": -0.2}, {"order": "parallel spins", "energy_meV_per_magnetic_atom": 0}, {"order": "spins opposed in 2/3 of the Ni–Ni pairs at 3.28 Å, 1/3 at 5.54 Å and 1/3 at 5.68 Å", "energy_meV_per_magnetic_atom": 1.8}]}, "ground_state": {"method": "r²SCAN+U+rVV10", "program": "dft", "energy_above_hull_meV_per_atom": 42}, "notes_on_the_results": {"notes": ["By their coarse meshes of k-points, the list's energies can be several meV off.", "The crystal's relaxation began in space group Cm with 4 atoms in the primitive cell, and ended within 0.03 Å of the higher symmetry of space group R3m.", "The crystal lies 42 meV per atom above another structure of this formula, one built by analogy with a form of CuOHCl, in space group P2_1/c.", "Spins are parallel out to 3.28 Å, and opposed in all of the Ni–Ni pairs at 5.54 Å and in none at 5.68 Å. The spins form alternating (001) layers, 5.2 Å apart.", "This is the lowest state found from 12 collinear starts. The list's distances and energies, per Ni, are from rougher runs with fewer k-points, on the structure relaxed from parallel spins. With the two compared states relaxed and with the full k-points, this state lies 0.8 meV per Ni below parallel spins. The list leaves out further states, from +2.3 up."]}}